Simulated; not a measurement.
{"formula": "TiOS", "space_group": "P2_1/m", "property": "band gap under pressure", "method": {"name": "r²SCAN+rVV10, from cells of slightly less and more volume with the shape and atoms relaxed, at 0 K", "program": "dft", "known_error": "In our tests of r²SCAN on nine mostly stiff crystals without moments, the gap's dE/d ln V was on average 1.0 eV from the measured one and its dE/dP 7 meV per GPa, though a soft crystal's error per GPa can be many times that."}, "notes": ["Its molecules, chains or layers are only weakly bound to one another, so the modulus, and any slope per GPa, is rough."], "caution": "Some of these results are doubtful; see the notes after them.", "values": {"gap_slope_with_pressure_meV_per_GPa": -16.8, "gap_slope_with_log_volume_eV": 0.53, "least_direct_gap_slope_with_log_volume_eV": -0.07, "hydrostatic_bulk_modulus_GPa": 31.4}, "structure": {"cell": {"a": 5.49, "b": 3.214, "c": 5.987, "beta": 110.87}, "sites": [["Ti", "2e", 0.2351, 0.25, 0.0095], ["O", "2e", 0.8459, 0.25, 0.8512], ["S", "2e", 0.6808, 0.25, 0.2657]], "relaxed_in": "r²SCAN+rVV10", "starting_structure": "a calculated one from the Alexandria database"}, "ground_state": {"method": "r²SCAN+rVV10", "program": "dft", "energy_above_hull_meV_per_atom": 101, "band_gap_eV": 0.87, "magnetic_order": "none"}, "notes_on_the_results": {"notes": ["With 2% less and more volume (steps of 0.02 in ln V), and the shape and atoms relaxed, the pressure changes by +0.72 and −0.54 GPa, which is a bulk modulus of 31.4 GPa. Each 1% of volume changes a by 0.11%, b by 0.10% and c by 0.72%, and the angles too.", "The r²SCAN+rVV10 gap changes by −9 meV when squeezed and by +13 meV when stretched, so dE/d ln V is 0.53 eV and dE/dP is −16.8 meV per GPa.", "The least direct gap changes by +3 meV when squeezed and by 0 meV when stretched, so its dE/d ln V is −0.07 eV and its dE/dP is 2.4 meV per GPa. The two sides differ, so that slope is rough.", "In this method a strain lowers the structure's energy, so it is mechanically unstable, and these results are for it with its symmetry kept.", "A slope of under 1 eV in the volume is within the method's error, so even its sign is unsure.", "The remaining notes are on the crystal's structure and ground state.", "Another structure of this formula, one built by analogy with a form of HfOS, in space group P2_13, lies 20 meV per atom below the crystal.", "At its size, the gap in r²SCAN+rVV10 is typically 20 to 40% too narrow, by our tests, and can be under half the real one."]}, "run_times": {"this_property": ["r²SCAN+rVV10 relaxation in a fixed cell, 9 runs (6 atoms, 384 k-points): from 4 s (1 step) to 18 s (6 steps) on 16 vCPUs, summing to 80 s.", "r²SCAN+rVV10 single point with band energies, 3 runs (6 atoms, bands at 94 k-points): from 7 s to 12 s (both of those: 240 k-points) on 4 vCPUs, summing to 27 s.", "Together these used 23 vCPU-minutes."]}}